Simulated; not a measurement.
{"formula": "C2H5ClN4", "space_group": "P2_1/c", "property": "Bader charges", "method": {"name": "r²SCAN+rVV10, with Bader's analysis of the density", "program": "our DFT code", "known_error": "In our tests on over 100 crystals, our DFT code's and VASP's mean charges of an element differed by 0.01 e in the median, and by about 0.3 e at most, in perchlorates, where our DFT code's match a calculation with all the electrons."}, "notes": ["Sites are numbered by element in the order of the structure's list, and are given only where an element's atoms differ by 0.05 e or more.", "A Bader charge is not an oxidation state: in a salt it's usually smaller, and in an alloy it also counts how the atoms share the space.", "Our own script averages the atoms' charges, and gives any maximum of the density on a bond between two like atoms of a non-metal or metalloid to those atoms.", "The remaining notes are on the crystal's structure and ground state.", "In a crystal of molecules, the gap in r²SCAN+rVV10 was typically 35 to 45% narrower than by G₀W₀ in our tests."], "structure": {"cell": {"a": 7.156, "b": 8.112, "c": 8.963, "beta": 102.19}, "sites": [["C", "4e", 0.0728, 0.2279, 0.0904], ["C", "4e", 0.1599, 0.6111, 0.8784], ["H", "4e", 0.1515, 0.1219, 0.0623], ["H", "4e", 0.2792, 0.0925, 0.6903], ["H", "4e", 0.3032, 0.5674, 0.8804], ["H", "4e", 0.3261, 0.6699, 0.6003], ["H", "4e", 0.3316, 0.5945, 0.4306], ["N", "4e", 0.0025, 0.5314, 0.8204], ["N", "4e", 0.1177, 0.7405, 0.4355], ["N", "4e", 0.1398, 0.1346, 0.6594], ["N", "4e", 0.2427, 0.6172, 0.5049], ["Cl", "4e", 0.4779, 0.6076, 0.2361]], "relaxed_in": "r²SCAN+rVV10", "starting_structure": "a measured one from the Crystallography Open Database"}, "values": {"mean_charges_e": {"C": 1.09, "H": 0.38, "N": -0.83, "Cl": -0.77}, "charges_of_unlike_sites_e": {"C1": 1.11, "C2": 1.06, "H1": 0.27, "H2": 0.54, "H3": 0.22, "H4": 0.45, "H5": 0.45, "N1": -0.72, "N2": -0.99, "N3": -0.9, "N4": -0.71}, "mean_basin_volumes_Å3": {"C": 8.6, "H": 3.7, "N": 13.3, "Cl": 34.4}}, "ground_state": {"method": "r²SCAN+rVV10", "program": "our DFT code", "energy_above_hull_meV_per_atom": 291, "magnetic_order": "none"}, "notes_on_the_results": {"notes": ["The basins leave out 3% of the cell, where the density is under 0.001 electrons per bohr³.", "The remaining notes are on the crystal's structure and ground state.", "Another structure of this formula, a measured one (COD 4504589) in space group P2_1/c too, made of separate Cl and C₂H₅N₄ groups whose atoms are bonded differently, lies 9 meV per atom below the crystal."]}, "run_times": {"this_property": ["Our DFT code, r²SCAN+rVV10 single point with Bader charges (48 atoms, 72 k-points): 37 s on 16 vCPUs (Intel Xeon)."]}}